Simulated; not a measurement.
{"material": "amorphous Zn₅₈Sn₃₀Ga₁₂ oxide", "nominal_atomic_percent": {"Ga": 5.08, "O": 57.63, "Sn": 12.71, "Zn": 24.58}, "how_its_cells_were_made": "The learned potential PET-MAD-S 1.6 cooled 6 melts of about 100 atoms (starting temperature 3200 to 4100 K) at 71 to 230 K/ps, with its pressure corrected to DFT's, to 45% of their starting temperature, and then to 300 K in a few ps. VASP, in r²SCAN+rVV10 without spin, then relaxed each glass's atoms and volume at 0 K. Springs kept the hot anions from pairing. So fast a quench leaves more disorder than a real glass has, and the composition may really crystallise or unmix.", "cell": "Number 1 of 6. One cell's values scatter about the glass's.", "atoms_in_the_cell": {"Ga": 6, "O": 60, "Sn": 13, "Zn": 25}, "structure": {"method": "A learned potential's quench, last relaxed in r²SCAN+rVV10 by our DFT code.", "cubic_cell_side_angstrom": 10.959, "positions_angstrom": {"Ga": [[10.09, 6.53, 7.2], [5.14, 3.95, 2.24], [6.56, 6.76, 3.38], [5.23, 1.28, 7.37], [4.08, 8.38, 5.18], [0.85, 6.17, 4.99]], "O": [[7.27, 7.52, 4.87], [2.64, 9.42, 4.79], [4.05, 7.61, 6.92], [5.21, 2.52, 3.57], [0.09, 1.92, 0.82], [1.47, 10.24, 1.77], [5.86, 3.05, 7.16], [10.2, 7.19, 5.46], [6.83, 0.83, 10.85], [6.97, 9.43, 1.93], [7.37, 7.96, 7.53], [0.89, 9.65, 10.21], [5.88, 6.89, 1.54], [10.36, 9.4, 3.5], [1.51, 3.1, 2.93], [2.72, 6.51, 4.84], [4.44, 9.62, 0.04], [8.67, 5.36, 7.25], [2.24, 3.54, 10.29], [2.83, 10.23, 8.12], [5.61, 5.53, 6.03], [2.37, 7.28, 9.77], [1.79, 0.93, 4.52], [3.04, 8.06, 1.76], [0.44, 5.13, 0.5], [6.66, 0.8, 6.07], [6.22, 5.37, 9.16], [9.78, 4.36, 2.94], [3.58, 4.82, 2.0], [10.06, 7.15, 8.96], [10.63, 3.97, 8.75], [0.49, 10.65, 6.64], [8.65, 5.2, 0.35], [7.71, 3.14, 4.95], [6.33, 4.88, 3.43], [5.72, 10.63, 8.18], [4.08, 1.14, 5.86], [5.47, 9.63, 5.42], [8.59, 7.06, 2.68], [9.13, 10.64, 0.49], [4.52, 10.63, 2.77], [8.57, 10.04, 5.55], [6.14, 4.05, 0.68], [9.21, 1.86, 6.94], [10.07, 1.34, 4.09], [0.73, 4.27, 5.31], [3.69, 3.95, 5.29], [4.85, 7.63, 3.63], [4.64, 1.9, 9.13], [7.24, 0.59, 3.6], [10.47, 7.81, 0.93], [8.0, 2.71, 9.4], [8.45, 10.2, 8.41], [8.45, 2.29, 1.88], [10.62, 1.06, 9.28], [7.58, 7.78, 10.58], [1.74, 2.44, 7.08], [0.74, 6.6, 3.13], [0.97, 6.23, 6.99], [3.09, 4.72, 8.06]], "Sn": [[6.77, 6.01, 10.94], [7.61, 0.37, 1.67], [6.96, 9.75, 6.85], [3.64, 5.7, 6.44], [8.42, 1.23, 5.23], [8.97, 8.34, 4.41], [10.57, 2.55, 2.6], [4.97, 8.8, 1.82], [5.36, 0.46, 4.4], [10.2, 6.01, 1.87], [8.62, 0.75, 9.61], [5.77, 3.68, 5.26], [2.08, 2.83, 4.93]], "Zn": [[0.51, 7.74, 10.2], [0.85, 8.51, 2.43], [6.88, 6.15, 7.33], [2.61, 10.64, 3.22], [0.9, 10.28, 8.47], [0.06, 1.47, 7.3], [0.41, 2.76, 10.09], [7.94, 3.29, 0.3], [2.54, 9.28, 0.24], [8.86, 3.55, 7.74], [7.98, 3.84, 3.21], [0.99, 4.31, 7.34], [2.42, 5.42, 9.79], [0.15, 10.93, 0.55], [8.48, 8.36, 9.05], [3.15, 6.48, 2.89], [2.01, 4.0, 1.25], [3.14, 8.41, 8.41], [2.57, 10.75, 6.26], [3.02, 2.77, 8.61], [8.58, 8.5, 1.1], [5.17, 0.09, 9.99], [0.18, 10.64, 4.75], [10.04, 5.37, 9.91], [5.93, 3.46, 9.1]]}}, "density": {"method": "The volume that VASP's r²SCAN+rVV10 gave after the learned potential's quench.", "known_error": "It was 4% from the measured density (root mean square) in 45 oxide glasses and dense films.", "g_per_cm3": 5.75}, "thermal_conductivity": {"method": "Calculated by the harmonic theory of Allen and Feldman, in r²SCAN+rVV10 without spin, by our plane-wave PAW DFT code. That relaxed the cell's atoms again at its volume, to 0.003 eV/Å, and found its force constants by perturbation theory, at 500 eV and Γ. They were interpolated to 4×4×4 wavevectors, with the long-ranged forces of the Born charges. A mode's diffusivity sums its couplings to the others by the heat flux, and we gave that sum's delta function a Gaussian's standard deviation of 0.97 meV, which is four spacings of the lower half of the modes. The modes have Bose–Einstein statistics, and the structure is frozen at every temperature. Anharmonicity, the long free paths of sound waves, any electrons' heat and a film's interfaces are left out.", "known_error": "It usually reads low, and it failed its check on films. For about 55 bulk oxide glasses at room temperature, it gave a median 0.8 of the measured value, and 0.65 to 1.1 for eight in ten. About a quarter of those were measured as diffusivities, which we multiplied by our own heat capacities. For 19 oxide and nitride films the median was 0.8 too, but that range was 0.5 to 1.6, and it predicted the changes between one laboratory's films no better than assuming none. In–Zn and In–Ga–Zn oxides read 0.45 to 0.75, and no oxide of Hf or Zr could be checked. Other temperatures are nearly unchecked, and the cold values can be much lower still, as Si₃N₄'s was at 100 K.", "at_300_k_w_per_m_k": 0.735, "along_x_y_and_z_at_300_k_w_per_m_k": [0.668, 0.735, 0.802], "by_temperature_w_per_m_k": {"100 K": 0.428, "150 K": 0.554, "200 K": 0.638, "250 K": 0.695, "300 K": 0.735, "400 K": 0.784, "500 K": 0.81, "600 K": 0.826}}, "dielectric_response": {"method": "Perturbation theory in r²SCAN+rVV10 by our DFT code, on a shifted 2×2×2 mesh, with the ions' part from the harmonic modes at Γ. One soft mode can dominate that part in a cell.", "known_error": "These weren't themselves checked against measurements. In 356 oxide cells both constants were a median 2% above those of a method in VASP, whose static constant erred by about 25% against measured oxides. That one was 1.6 to 1.8 times too high for five of nine films with much La or Zr, and only 0.4 to 0.6 of the four highest measured constants, those of Nb₂O₅, SrTa₂O₆, LaLuO₃ and a bismuth borate.", "electronic_dielectric_constant": 4.13, "static_dielectric_constant": 12.7, "mean_born_charges_e": {"Ga": 2.95, "O": -2.02, "Sn": 3.9, "Zn": 2.11}}, "notes_on_the_results": {"remarks": ["1 of the 6 melts showed Bragg peaks at first, and ended amorphous only when cooled again, faster."]}, "run_times": ["r²SCAN+rVV10 relaxation, perturbation theory with a field and Allen–Feldman sums in our DFT code (104 atoms): 878 s on 16 vCPUs (Intel Xeon)."]}